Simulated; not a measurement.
{"formula": "GaGeAsS", "space_group": "P3m1", "property": "Raman spectrum", "method": {"name": "harmonic modes at Γ, from force constants by displacements in r²SCAN+rVV10, and Born charges and Raman tensors by perturbation theory in r²SCAN, with Placzek's formula for a powder's areas at 532 nm and 300 K, off resonance", "program": "The DFT code, with our own scripts for the modes, their symmetries and their areas", "known_error": "In our tests on 40 insulators, half of 110 measured Raman lines were met within 1.4%, and nine in ten within 7%; the line of largest area was the one that is measured strongest in 8 of 10 crystals (whose spectra we took from memory), and no efficiency was set against a measured one."}, "notes": ["Strongest means of largest area. Widths aren't calculated, and a narrow line may stand taller.", "Only a few kinds of bond are examined in naming a mode's motion, so it may also stretch others.", "Polar modes are given at their transverse frequencies, with only the Raman area that is scattered within about 15 cm⁻¹ of those. Their longitudinal and oblique waves scatter at other frequencies, and are left out of the lines, the total and the shares.", "Stability away from Γ wasn't calculated.", "The remaining notes are on the crystal's structure and ground state.", "The gap in r²SCAN+rVV10 is typically 20 to 30% too narrow, by our tests."], "caution": "Some of these results are doubtful; see the notes after them.", "values": {"lines_allowed_by_symmetry": 6, "strongest_line_cm-1": 164, "strongest_line_percent_of_area": 58, "strongest_line_efficiency_1e-9_per_cm_per_sr": 6700, "total_efficiency_1e-9_per_cm_per_sr": 11000, "lines": [{"frequency_cm-1": 67, "symmetry": "E", "area_percent_of_strongest": 33, "kinetic_energy_and_motion": "Ga 43%, As 21%, Ge 20%"}, {"frequency_cm-1": 164, "symmetry": "A1", "area_percent_of_strongest": 100, "kinetic_energy_and_motion": "As 38%, S 30%, Ga 26%"}, {"frequency_cm-1": 272, "symmetry": "E", "area_percent_of_strongest": 24, "kinetic_energy_and_motion": "Ge 41%, As 40%; stretches Ge–As"}, {"frequency_cm-1": 279, "symmetry": "E", "area_percent_of_strongest": 2, "kinetic_energy_and_motion": "S 58%, Ga 24%; stretches Ga–S"}, {"frequency_cm-1": 288, "symmetry": "A1", "area_percent_of_strongest": 5, "kinetic_energy_and_motion": "S 34%, Ge 33%, As 23%"}, {"frequency_cm-1": 333, "symmetry": "A1", "area_percent_of_strongest": 8, "kinetic_energy_and_motion": "Ga 36%, Ge 32%, S 23%"}], "optical_modes_by_where_symmetry_allows_them": {"Raman and infrared": "3A1 + 3E"}, "mean_electronic_permittivity": 8.34}, "structure": {"cell": {"a": 3.701, "c": 7.781}, "sites": [["Ga", "1a", 0, 0, 0], ["Ge", "1a", 0, 0, 0.3117], ["As", "1b", "1/3", "2/3", 0.4587], ["S", "1c", "2/3", "1/3", 0.8719]], "relaxed_in": "r²SCAN+rVV10", "starting_structure": "a calculated one from the Alexandria database"}, "ground_state": {"method": "r²SCAN+rVV10", "program": "dft", "energy_above_hull_meV_per_atom": 42, "magnetic_order": "none"}, "notes_on_the_results": {"notes": ["In the vibration at 164 cm⁻¹, with the largest move of an atom taken as 0.1 Å, the first-order changes of length include +0.02 Å for Ga–S (2.36 Å long), +0.02 Å for Ge–As (2.42 Å long) and +0.09 Å for Ga–Ge (2.43 Å long).", "With a least direct gap of only 1.16 eV in r²SCAN+rVV10, the Raman strengths are rough, and in our test a gap of 1.2 eV gave ZnO the wrong strongest line. They grow fast as a gap narrows, so any error in the gap shows in them, and a laser of 2.33 eV that is near the real gap, or above it, gives other strengths, by resonance."]}, "run_times": {"this_property": ["r²SCAN+rVV10 finite-difference Γ-point phonons with their ground state (4 atoms, 243 k-points): 9 s on 16 vCPUs (AMD EPYC).", "r²SCAN DFPT permittivity and Born charges with their ground state (4 atoms, 243 k-points, 1,125-point k-mesh for the density and further k-points of its own for the field's response): 82 s on 4 vCPUs (AMD EPYC).", "r²SCAN DFPT Raman tensors and χ⁽²⁾ with their ground state (4 atoms, 108 k-points, 2,312-point k-mesh for the density and further k-points of its own for the field's response): 8.4 min on 16 vCPUs (Intel Xeon).", "Together these used 2.4 vCPU-hours."]}}